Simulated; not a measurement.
{"formula": "Sr2Pt5B4", "space_group": "C2/m", "property": "Bader charges", "method": {"name": "r²SCAN, with Bader's analysis of the density", "program": "our DFT code", "known_error": "In our tests on over 100 crystals, our DFT code's and VASP's mean charges of an element differed by 0.01 e in the median, and by about 0.3 e at most, in perchlorates, where our DFT code's match a calculation with all the electrons."}, "notes": ["Sites are numbered by element in the order of the structure's list, and are given only where an element's atoms differ by 0.05 e or more.", "A Bader charge is not an oxidation state: in a salt it's usually smaller, and in an alloy it also counts how the atoms share the space.", "Our own script averages the atoms' charges, and gives any maximum of the density on a bond between two like atoms of a non-metal or metalloid to those atoms.", "Electrons between the atoms, as in an electride, count as an atom's unless the density has a maximum there.", "The values leave out spin–orbit coupling."], "values": {"mean_charges_e": {"Sr": 1.46, "Pt": -0.56, "B": -0.03}, "charges_of_unlike_sites_e": {"Pt1": -0.74, "Pt2": -0.51, "B1": 0.11, "B2": -0.18}, "mean_basin_volumes_Å3": {"Sr": 17.5, "Pt": 20.4, "B": 8.3}}, "structure": {"cell": {"a": 10.21, "b": 5.499, "c": 7.384, "beta": 124.83}, "sites": [["Sr", "4i", 0.2804, 0, 0.8687], ["Pt", "2a", 0, 0, 0], ["Pt", "8j", 0.0745, 0.2445, 0.3736], ["B", "4i", 0.221, 0, 0.3258], ["B", "4i", 0.402, 0, 0.3729]], "relaxed_in": "r²SCAN", "starting_structure": "a calculated one from the Alexandria database"}, "ground_state": {"method": "r²SCAN", "program": "our DFT code", "energy_above_hull_meV_per_atom": 77, "magnetic_order": "none"}, "run_times": {"this_property": ["Our DFT code, r²SCAN single point with Bader charges (11 atoms, 567 k-points): 28 s on 16 vCPUs (AMD EPYC)."]}}